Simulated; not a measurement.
{"title": "A matched pair for the selective deposition of HfO₂: HfCp(NMe₂)₃, with pyrrole as the inhibitor, on Cu(111) and on SiO₂", "precursor": "HfCp(NMe₂)₃ [(cyclopentadienyl)tris(dimethylamido)hafnium]", "inhibitor": "pyrrole", "co-reactant": "H₂O [water]", "series": ["Selective deposition: each precursor, after pyrrole, on two surfaces. The first is bare Cu(111), and the second is amorphous SiO₂ with 4.1 OH per nm²", "Selective deposition: HfCp(NMe₂)₃ [(cyclopentadienyl)tris(dimethylamido)hafnium], after each inhibitor, on two surfaces. The first is bare Cu(111), and the second is amorphous SiO₂ with 4.1 OH per nm²"], "method": "Plane-wave PAW DFT, on periodic slabs. Learned potentials quenched any glass and proposed the poses and paths, and r²SCAN+rVV10 refined the lowest, so it gives the structures, bond lengths and charges. The other functionals' energies are single points on those structures, with hybrids only where the slab has a gap. A lower pose or path may exist, and only a few sorts of first reaction were searched. On a layer those were up to three sorts at what is left of the surface, and one attack on the inhibitor.", "known_errors": "Such calculations failed our test of whether they predict a measured selectivity. A kinetic rule, which we fixed beforehand, turned their energies into a call of growth on one surface, on the other, or with no selectivity. It was right for 22 of 50 published cases (44%), where always saying “no selectivity” is right for 25. Of the 25 selective cases it got 6 and had 3 backwards, and it called 9 of the other 25 selective. Where all the functionals agreed it was right for 19 of 38. On 24 further cases it got 11, as does that same guess. This tests the slabs, the energies and that rule together, and says nothing of any one energy's accuracy. The simpler comparisons of rates that are given here weren't tested themselves, and neither they nor the methods' agreement should be read as a forecast of whether or where a film grows. Each surface is one small, ideal patch, which is taken to stay as it is. A rate is that of the most reactive site that was found, however scarce, so a face with few such sites can seem as reactive as one with many. Steps, grain boundaries, dirt, later reactions, the precursor's decomposition in the gas and the growth of nuclei are left out, so a ratio of first steps' rates isn't a film's selectivity. This method's transition states missed our check against measurements: r²SCAN+rVV10 put 18 of 19, mostly of small molecules on silicon and metals, lower against the gas than experiments do, and was off by 0.38 eV on average (76% of their mean size, or 3.7 decades in a rate at 250 °C), and rev-vdW-DF2 by 0.30 eV (59%). A second check judged r²SCAN+rVV10's mean errors by pass marks that we fixed beforehand. Its measurements are mostly of small molecules, and its desorptions mostly of weakly bound ones, near 200 K. The 55 free-energy barriers to desorption from metals were 22% off, mostly too high, which passes, but is no better than guessing one value for all (rev-vdW-DF2 was 30% off, mostly too low, and misses). Without Au and Ag r²SCAN+rVV10's error is 32%, which would miss. The 31 on bare oxides and graphite were 18% off, which passes (rev-vdW-DF2 was 29% off, and misses). The 20 prefactors of desorption were 1.5 decades off, mostly too high, which only just passes, but is no better than guessing one value for all. The 16 free-energy barriers to a first reaction on metals were 26% off, mostly too low, which misses (rev-vdW-DF2 was 26% off, mostly too low, and misses). The 14 free-energy barriers to a layer's decomposition on metals were 51% off, mostly too high, which misses, and is no better than guessing one value for all (rev-vdW-DF2 was 50% off, and misses). The worst was four times too high, in a perfect layer that left its fragments no free site, and 3 more layers gave no value. The 10 chances that a precursor reacts at a collision were 4.2 decades off, too high in 8, which misses, and is no better than guessing one value for all (rev-vdW-DF2 was 4.0 decades off, too high in 8, and misses). About half of those references are our estimates from the dose that saturates a face, whereas the calculation is for its best site. The 12 chances that H₂ or CH₄ reacts at a collision with a metal were 1.6 decades off, too high in 12, which passes (rev-vdW-DF2 was 1.0 decades off, too high in 10, and passes). The 43 full layers' densities were 27% off, which misses. On metals the outcome was right for 42 of 43 molecules that react on heating, and 18 of 27 that leave whole, which misses. Another 5 of its slowest cases hadn't ended. No rate was checked for a precursor of Mo, Ru or Hf, on a native oxide, or for any precursor on a layer. The SiO₂ slab isn't in its lowest form. The values here count from the slab as it was prepared, unless they say otherwise.", "definitions": "Energies are electronic ones, in eV, with no zero-point term. A binding energy, a top and a reaction energy count from the surface and the molecule apart, and are negative where they lie lower. A reaction's top is its highest saddle, or what stands in for one, and its products may lie higher still. Its barrier is that top above the whole molecule's bound state, as it's given. No barrier was searched between that state and the gas or a path's start, so the desorption barrier is taken as the binding's size. A reaction's values are those of the site where its path was followed, and its product may lie lower at another. A table of the fastest reaction's rates takes each method's own fastest at each temperature. But on a layer each reaction's way in from the gas was followed too, and gives the top where it's the harder step. A layer's loss counts from the intact layer, with any co-reactant apart. It's that of one of the better-held molecules, so a weaker one may go sooner, and the last ones later. A method that has no value for it is given r²SCAN+rVV10's in the fates. Those and the uptakes are a freshly dosed layer's, before any co-reactant. A star marks what is bound to the surface, and ·H a molecule or ligand that has taken up a hydrogen.", "rates": {"about": "Rates are by transition-state theory, from each named method's energies on r²SCAN+rVV10's structures, with a value for each temperature. The spread is the range of the methods' logarithms. rev-vdW-DF2 and optB88-vdW are close kin, so their agreement shows little. Gases are ideal, with their translation, rigid rotation, symmetry number and spin. Calculated vibrations are r²SCAN+rVV10's harmonic ones, of the whole molecule and of the surface's light atoms that it engages. A small imaginary one counts as real, and any under 50 cm⁻¹ is raised to that. Estimated vibrations come from a rule of ours, which turns a gas's rigid motions into soft vibrations and is fitted to calculated ones, so their prefactors are only typical ones. On 919 calculated states, most of them outside that fit, it misses the free energy's thermal part by 12% on average (about 13-fold in a rate at 280 °C), and by far more with bulky ligands, so it's shifted to match a like calculated state where there is one. For a bulky precursor that is bonded or reacting on an insulator's layer, that shift instead comes from fits of ours to how tightly its structure is held, made on about 4,000 calculated states. With each face left out in turn, they miss those states' thermal part by 5% on average (about threefold in a rate at 250 °C). They're less sure in the most crowded states, and at a top that is no saddle. On a conductor's layer the same fits are used, and are less sure, since they were made on insulators. They're corrected there by half of their mean miss on the clean face, for that precursor or else for others. Every site is taken to cover 0.2 nm², to match the calculated one, to ignore its neighbours and to trap each molecule that strikes it while it's empty. Desorption follows from that by detailed balance. “At once” marks a constant over kT/h, about 10¹³ s⁻¹, where this theory fails and no spread is given. A reaction's rate is how fast an unreacted site is converted for good, if that were its only reaction. A product can fall back until its by-product leaves, or until a further step uses it up, which is assumed to take a second. Only the time that a site spends unreacted is counted, so a rate can exceed that step's. A layer's group that leaves as a molecule counts as lost only once it's in the gas. An H atom that splits off an arriving molecule on a metal is assumed not to return. The rate includes the wait for a molecule, so it can't exceed the collisions, and methods that all reach that limit may still differ on the barrier. Tunnelling, other conformers and a weakly bound molecule's free gliding are left out, so the spread isn't the whole error. These are single steps on an ideal face, and not rates of growth.", "celsius": [150, 250, 350], "pressures_Pa": {"precursor": 10, "inhibitor": 100, "co-reactant": 100}}, "surfaces": {"Cu(111)": {"is": "bare Cu(111)", "work_function_eV": {"r²SCAN+rVV10": 4.93}}, "SiO₂": {"is": "amorphous SiO₂ with 4.1 OH per nm²", "note": "This is one patch of 1.5 nm² of one glass, whose sites differ from each other and from other patches'. It has strained small rings, and hollows about 5 Å deep.", "slab's_band_edges_from_the_vacuum_eV": {"r²SCAN+rVV10": {"highest_filled": -8.15, "lowest_empty": -1.93}, "HSE06-D3(BJ)": {"highest_filled": -9.09, "lowest_empty": -1.75}}}}, "precursor_on_the_clean_surfaces": {"Cu(111)": {"cell": "0.88 nm², 64 atoms before the gas, 4×4 k-points and 510 eV", "doubts": ["Some of these results are doubtful; see the notes after them."], "whole_molecule": {"held_by": "3 bonds between its N and the face's Cu and 3 bonds between its Hf and the face's Cu", "shortest_distances_Å": {"its N to the face's Cu": 2.24, "its Hf to the face's Cu": 3.09}, "its_most_stretched_bond": "Hf–N, by 4%", "bader_charge_of_the_bound_molecule_e": 0.0, "binding_energy_eV": {"r²SCAN+rVV10": -1.37, "rev-vdW-DF2": -0.8, "optB88-vdW": -1.01, "spread": "0.57 eV (42%)"}, "vibrations": "calculated", "desorption": {"log10_prefactor_per_second_at_250_C": 21.4, "log10_rate_constant_per_second": {"r²SCAN+rVV10": [5.9, 8.9, 10.8], "rev-vdW-DF2": [12.6, "at once", "at once"], "optB88-vdW": [10.1, 12.3, "at once"], "spread": [6.7, null, null]}}}, "fastest_reaction_by_r²SCAN+rVV10_at_250_C": {"equation": "HfCp(NMe₂)₃ → C₁₁H₂₂HfN₃* + H*, by C–H scission", "doubts": ["Some of these results are doubtful; see the notes after them."], "sort": "scission of one of its C–H bonds", "lengths_at_its_top_Å": {"C–H, parting": 1.83}, "bader_charge_of_the_gas's_atoms_at_its_end_e": 0.03, "barrier_eV": {"r²SCAN+rVV10": 0.72, "rev-vdW-DF2": 0.46, "optB88-vdW": 0.47, "spread": "0.26 eV (36%)"}, "reaction_energy_eV": {"r²SCAN+rVV10": -0.87, "rev-vdW-DF2": -0.5, "optB88-vdW": -0.7, "spread": "0.37 eV (43%)"}, "vibrations": "calculated", "log10_prefactor_per_second_at_250_C": 15.0, "notes_on_the_results": {"doubts": ["By r²SCAN+rVV10 at 250 °C its H could return within a second, so its rate holds only if that H is carried off."]}}, "log10_rate_of_the_fastest_reaction_per_site_per_second": {"r²SCAN+rVV10": [4.1, 3.9, 3.3], "rev-vdW-DF2": [2.5, 1.6, 0.9], "optB88-vdW": [4.0, 3.3, 2.5], "spread": [1.6, 2.3, 2.4]}, "other_reactions": [{"equation": "HfCp(NMe₂)₃ → Hf(C₅H₅)(NMe₂)₂* + NMe₂*", "doubts": ["Some of these results are doubtful; see the notes after them."], "r²SCAN+rVV10": {"reaction_energy_eV": -1.3}, "notes_on_the_results": {"doubts": ["At 250 °C its product mostly falls back.", "On its path the molecule comes near its periodic image, so the values include that contact."]}}, {"equation": "HfCp(NMe₂)₃ → Hf(NMe₂)₃* + C₅H₅*", "doubts": ["Some of these results are doubtful; see the notes after them."], "r²SCAN+rVV10": {"reaction_energy_eV": -1.75}, "notes_on_the_results": {"doubts": ["Another proposed path, which might be lower, came to nothing in DFT.", "On its path the molecule comes near its periodic image, so the values include that contact.", "Its reaction energy is that of a lower form of the product, to which no way was calculated."]}}], "notes_on_the_results": {"doubts": ["The bound molecule comes within 2.3 Å of its periodic image, so its energy includes that contact."]}}, "SiO₂": {"cell": "1.45 nm², 101 atoms before the gas, 1×1 k-points and 540 eV", "doubts": ["Some of these results are doubtful; see the notes after them."], "whole_molecule": {"held_by": "1 hydrogen bond between its N and the face's H", "shortest_distances_Å": {"its N to the face's H": 1.6}, "its_most_stretched_bond": "Hf–N, by 5%", "bader_charge_of_the_bound_molecule_e": 0.15, "binding_energy_eV": {"r²SCAN+rVV10": -1.3, "rev-vdW-DF2": -1.15, "optB88-vdW": -1.51, "HSE06-D3(BJ)": -1.37, "ωB97M-V": -1.32, "spread": "0.36 eV (28%)"}, "vibrations": "calculated", "desorption": {"log10_prefactor_per_second_at_250_C": 20.6, "log10_rate_constant_per_second": {"r²SCAN+rVV10": [6.2, 9.0, 10.9], "rev-vdW-DF2": [8.0, 10.4, 12.0], "optB88-vdW": [3.7, 6.9, 9.1], "HSE06-D3(BJ)": [5.4, 8.3, 10.3], "ωB97M-V": [6.0, 8.8, 10.7], "spread": [4.3, 3.5, 2.9]}}}, "fastest_reaction_by_r²SCAN+rVV10_at_250_C": {"equation": "O–H* + HfCp(NMe₂)₃ → O–Hf(C₅H₅)(NMe₂)₂* + HNMe₂", "sort": "exchange of its NMe₂ with the face's O–H", "lengths_at_its_top_Å": {"O–H, parting": 1.85, "H–N, forming": 1.02, "Hf–O, forming": 2.92}, "barrier_eV": "Its top lies below the bound state that is given.", "reaction_energy_with_the_by_product_in_the_gas_eV": {"r²SCAN+rVV10": -1.74, "rev-vdW-DF2": -1.66, "optB88-vdW": -1.95, "HSE06-D3(BJ)": -1.9, "ωB97M-V": -1.85, "spread": "0.29 eV (17%)"}, "desorption_barrier_of_the_by_product_eV": {"r²SCAN+rVV10": 0.58, "rev-vdW-DF2": 0.46, "optB88-vdW": 0.57, "HSE06-D3(BJ)": 0.44, "ωB97M-V": 0.62, "spread": "0.18 eV (31%)"}, "vibrations": "calculated"}, "log10_rate_of_the_fastest_reaction_per_site_per_second": {"r²SCAN+rVV10": [4.1, 4.1, 4.0], "rev-vdW-DF2": [4.1, 4.1, 4.0], "optB88-vdW": [4.1, 4.1, 4.0], "HSE06-D3(BJ)": [4.1, 4.1, 4.0], "ωB97M-V": [4.1, 4.1, 4.0], "spread": [0.0, 0.0, 0.0]}, "other_reactions": [{"equation": "O–H* + HfCp(NMe₂)₃ → O–Hf(NMe₂)₃* + CpH", "doubts": ["Some of these results are doubtful; see the notes after them."], "r²SCAN+rVV10": {"reaction_energy_with_the_by_product_in_the_gas_eV": -0.67}, "notes_on_the_results": {"doubts": ["Another proposed path, which might be lower, came to nothing in DFT."]}}], "notes_on_the_results": {"doubts": ["One of its paths starts from a minimum at about -1.8 eV in r²SCAN+rVV10, which lies below the bound molecule but wasn't counted as whole. A molecule that settles there is held more firmly, and may face higher barriers, than is given."]}}}, "inhibitor_on_the_clean_surfaces": {"Cu(111)": {"cell": "0.88 nm², 64 atoms before the gas, 4×4 k-points and 510 eV", "whole_molecule": {"held_by": "no bond or hydrogen bond, going by distances", "shortest_distances_Å": {"its C to the face's Cu": 2.63}, "bader_charge_of_the_bound_molecule_e": 0.1, "binding_energy_eV": {"r²SCAN+rVV10": -0.9, "rev-vdW-DF2": -0.64, "optB88-vdW": -0.7, "spread": "0.26 eV (29%)"}, "vibrations": "calculated", "desorption": {"log10_prefactor_per_second_at_250_C": 15.9, "log10_rate_constant_per_second": {"r²SCAN+rVV10": [6.4, 8.3, 9.5], "rev-vdW-DF2": [9.5, 10.7, 11.5], "optB88-vdW": [8.7, 10.1, 11.1], "spread": [3.1, 2.4, 2.0]}}}, "fastest_reaction_by_r²SCAN+rVV10_at_250_C": {"equation": "pyrrole → NC₄H₄* + H*, by N–H scission", "doubts": ["Some of these results are doubtful; see the notes after them."], "sort": "scission of its N–H bond", "lengths_at_its_top_Å": {"N–H, parting": 1.52}, "bader_charge_of_the_gas's_atoms_at_its_end_e": -0.76, "barrier_eV": {"r²SCAN+rVV10": 1.14, "rev-vdW-DF2": 1.24, "optB88-vdW": 1.34, "spread": "0.20 eV (18%)"}, "top_eV": {"r²SCAN+rVV10": 0.24, "rev-vdW-DF2": 0.59, "optB88-vdW": 0.64, "spread": "0.40 eV (167%)"}, "reaction_energy_eV": {"r²SCAN+rVV10": -0.85, "rev-vdW-DF2": -0.31, "optB88-vdW": -0.29, "spread": "0.56 eV (66%)"}, "vibrations": "calculated", "log10_prefactor_per_second_at_250_C": 12.6, "notes_on_the_results": {"doubts": ["By r²SCAN+rVV10 at 250 °C its H could return within a second, so its rate holds only if that H is carried off.", "Its reaction energy is that of a lower form of the product, to which no way was calculated."]}}, "log10_rate_of_the_fastest_reaction_per_site_per_second": {"r²SCAN+rVV10": [0.7, 0.9, 1.1], "rev-vdW-DF2": [-3.4, -2.4, -1.7], "optB88-vdW": [-4.0, -2.9, -2.1], "spread": [4.7, 3.8, 3.2]}, "other_reactions": [{"equation": "pyrrole → C₄H₄N* + H*, by C–H scission", "doubts": ["Some of these results are doubtful; see the notes after them."], "r²SCAN+rVV10": {"reaction_energy_eV": -0.45}, "notes_on_the_results": {"doubts": ["Its reaction energy is that of a lower form of the product, to which no way was calculated."]}}]}, "SiO₂": {"cell": "1.45 nm², 101 atoms before the gas, 1×1 k-points and 540 eV", "whole_molecule": {"held_by": "1 hydrogen bond between its H and the face's O", "shortest_distances_Å": {"its H to the face's O": 1.99}, "bader_charge_of_the_bound_molecule_e": 0.05, "binding_energy_eV": {"r²SCAN+rVV10": -0.9, "rev-vdW-DF2": -0.86, "optB88-vdW": -1.03, "HSE06-D3(BJ)": -0.96, "ωB97M-V": -0.9, "spread": "0.17 eV (19%)"}, "vibrations": "calculated", "desorption": {"log10_prefactor_per_second_at_250_C": 16.2, "log10_rate_constant_per_second": {"r²SCAN+rVV10": [6.8, 8.6, 9.8], "rev-vdW-DF2": [7.3, 9.0, 10.1], "optB88-vdW": [5.2, 7.4, 8.8], "HSE06-D3(BJ)": [6.1, 8.0, 9.3], "ωB97M-V": [6.9, 8.7, 9.9], "spread": [2.1, 1.6, 1.3]}}}, "fastest_reaction_by_r²SCAN+rVV10_at_250_C": {"equation": "OH* + pyrrole → NC₄H₄* + H₂O", "doubts": ["Its top is the highest structure on the lowest way through all that DFT's search calculated, and may be no true saddle.", "Some of these results are doubtful; see the notes after them."], "sort": "condensation of its N–H with the face's O–H group", "lengths_at_its_top_Å": {"N–H, parting": 1.44, "Si–O, parting": 1.74, "H–O, forming": 1.1, "Si–N, forming": 2.23}, "barrier_eV": {"r²SCAN+rVV10": 1.71, "rev-vdW-DF2": 1.68, "optB88-vdW": 1.73, "HSE06-D3(BJ)": 1.79, "ωB97M-V": 1.8, "spread": "0.12 eV (7%)"}, "top_eV": {"r²SCAN+rVV10": 0.81, "rev-vdW-DF2": 0.81, "optB88-vdW": 0.69, "HSE06-D3(BJ)": 0.82, "ωB97M-V": 0.9, "spread": "0.21 eV (26%)"}, "vibrations": "calculated", "log10_prefactor_per_second_at_250_C": 11.6, "notes_on_the_results": {"doubts": ["An approximate top stands in for its transition state, so its rate is rough."]}}, "log10_rate_of_the_fastest_reaction_per_site_per_second": {"r²SCAN+rVV10": [-8.6, -6.9, -5.6], "rev-vdW-DF2": [-8.7, -6.9, -5.7], "optB88-vdW": [-7.7, -5.8, -4.7], "HSE06-D3(BJ)": [-8.9, -7.0, -5.8], "ωB97M-V": [-9.7, -7.7, -6.4], "spread": [2.0, 1.9, 1.7]}, "other_reactions": [{"equation": "pyrrole → NC₄H₄* + H*, by N–H scission, opening one of the face's Si–O bonds", "r²SCAN+rVV10": {"reaction_energy_eV": -0.05}}]}}, "inhibitor_layers": {"Cu(111)": {"form": "a layer of C₄H₄N from pyrrole, held by N–Cu and C–Cu bonds (pyrrole → C₄H₄N* + ½ H₂)", "molecules_in_the_cell": 6, "molecules_per_nm2": 4.0, "height_Å": 3.9, "bonds_to_the_face": {"C–Cu": {"for_each_molecule": 1.2, "mean_Å": 2.24}, "N–Cu": {"for_each_molecule": 1.2, "mean_Å": 2.02}}, "share_of_the_face_hidden_from_above": 0.91, "widest_opening_from_above_Å": 2.5, "widest_opening_with_one_missing_Å": 2.8, "energy_of_adding_the_first_eV": {"r²SCAN+rVV10": -0.52, "rev-vdW-DF2": -0.14, "optB88-vdW": -0.16, "spread": "0.38 eV (73%)"}, "loss_by_H₂O": {"equation": "C₄H₄N* + H₂O → pyrrole + OH*", "doubts": ["Some of these results are doubtful; see the notes after them."], "top_eV": {"r²SCAN+rVV10": -0.22, "rev-vdW-DF2": -0.13, "optB88-vdW": -0.18, "spread": "0.09 eV (41%)"}, "note": "In r²SCAN+rVV10 its top is crossed far faster than this, and the rate is set by the escape of what leaves.", "reaction_energy_with_the_by_product_adsorbed_eV": {"r²SCAN+rVV10": -0.46, "rev-vdW-DF2": -0.33, "optB88-vdW": -0.41, "spread": "0.13 eV (28%)"}, "reaction_energy_with_the_by_product_in_the_gas_eV": {"r²SCAN+rVV10": 0.61, "rev-vdW-DF2": 0.56, "optB88-vdW": 0.57, "spread": "0.05 eV (8%)"}, "the_same_with_the_product_settled_to_a_lower_form_which_the_rates_do_not_use_eV": {"r²SCAN+rVV10": 0.47, "rev-vdW-DF2": 0.42, "optB88-vdW": 0.42, "spread": "0.05 eV (11%)"}, "vibrations": "calculated", "notes_on_the_results": {"doubts": ["This is of H₂O's binding. The face has rearranged under the bound molecule, in that 2 of its Cu–N and 1 of its Cu–C bonds parted. The binding includes that, and no barrier to it was searched for.", "The layer is crowded, in that its weakest molecule gains 0.3 eV less than a lone one in r²SCAN+rVV10. Any one molecule's loss can relieve that, so a fast loss may only thin the layer."]}}, "notes_on_the_results": {"doubts": ["At 200 °C, with the inhibitor at 100 Pa and what it gives off at 0.1 Pa, this layer's free energy is about 0.5 eV a cell above that of a layer of 3 molecules, by r²SCAN+rVV10 and a lone molecule's thermal terms. So it would fill only with more of the inhibitor, or less of that gas."]}}, "SiO₂": {"form": "a layer of C₄H₄N from pyrrole, held by N–Si bonds, in place of some of the face's OH (pyrrole + OH* → C₄H₄N* + H₂O)", "molecules_in_the_cell": 4, "molecules_per_nm2": 2.8, "height_Å": 2.8, "bonds_to_the_face": {"N–Si": {"for_each_molecule": 1.0, "mean_Å": 1.72}}, "share_of_the_face_hidden_from_above": 0.57, "widest_opening_from_above_Å": 4.4, "widest_opening_with_one_missing_Å": 6.9, "face's_protons_left_in_the_cell": {"O–H": 2}, "energy_of_adding_the_first_eV": {"r²SCAN+rVV10": 0.33, "rev-vdW-DF2": 0.31, "HSE06-D3(BJ)": 0.24, "ωB97M-V": 0.29}, "notes_on_the_results": {"doubts": ["By r²SCAN+rVV10 this form wouldn't be taken up in 100 s at 100 Pa and then stay for a second, between 100 and 300 °C, so the layer may not form.", "At 200 °C, with the inhibitor at 100 Pa and what it gives off at 0.1 Pa, this layer's free energy is about 1.1 eV a cell above that of the clean face, by r²SCAN+rVV10 and a lone molecule's thermal terms. So it would fill only with more of the inhibitor, or less of that gas."]}}}, "precursor_on_a_full_layer": {"Cu(111)": {"cell": "1.48 nm², with 162 atoms in the slab and its layer, 2×2 k-points and a cutoff of 510 eV", "not_searched": ["The clean face's reaction HfCp(NMe₂)₃ → Hf(NMe₂)₃* + C₅H₅* wasn't searched here."], "whole_molecule": {"held_by": "no bond or hydrogen bond, going by distances", "shortest_distances_Å": {"its H to an inhibitor's N": 2.6}, "height_of_its_Hf_above_the_undisturbed_layer's_highest_heavy_atom_Å": 2.6, "bader_charge_of_the_bound_molecule_e": 0.09, "binding_energy_eV": {"r²SCAN+rVV10": -0.92, "rev-vdW-DF2": -0.82, "optB88-vdW": -1.13, "spread": "0.31 eV (34%)"}, "vibrations": "estimated", "desorption": {"log10_prefactor_per_second_at_250_C": 19.1, "log10_rate_constant_per_second": {"r²SCAN+rVV10": [9.5, 11.3, 12.6], "rev-vdW-DF2": [10.6, 12.3, "at once"], "optB88-vdW": [6.9, 9.3, 10.9], "spread": [3.7, 3.0, null]}}}, "fastest_reaction_by_r²SCAN+rVV10_at_250_C": {"equation": "HfCp(NMe₂)₃ → C₁₁H₂₂HfN₃* + H*, by C–H scission", "doubts": ["Some of these results are doubtful; see the notes after them."], "sort": "scission of one of its C–H bonds", "lengths_at_its_top_Å": {"C–H, parting": 1.72}, "barrier_eV": {"r²SCAN+rVV10": 1.03, "rev-vdW-DF2": 1.14, "optB88-vdW": 1.08, "spread": "0.11 eV (11%)"}, "top_eV": {"r²SCAN+rVV10": 0.11, "rev-vdW-DF2": 0.31, "optB88-vdW": -0.05, "spread": "0.36 eV (327%)"}, "vibrations": "estimated", "log10_prefactor_per_second_at_250_C": 11.9, "notes_on_the_results": {"doubts": ["By r²SCAN+rVV10 at 250 °C its H could return within a second, so its rate holds only if that H is carried off.", "Its saddle wasn't followed down to the reactants and the products.", "Its product has a HfC₁₁H₂₂N₃ with no bond to the face or the layer. Whether that would stay wasn't calculated.", "The search moved inhibitors by up to 2.8 Å across the face, and the energies include that. No barrier to those moves was calculated, so the layer may block more than this shows."]}}, "log10_rate_of_the_fastest_reaction_per_site_per_second": {"r²SCAN+rVV10": [-4.3, -4.2, -4.0], "rev-vdW-DF2": [-6.7, -6.1, -5.6], "optB88-vdW": [-2.3, -2.6, -2.7], "spread": [4.4, 3.5, 2.9]}, "other_reactions": [{"equation": "HfCp(NMe₂)₃ → Hf(C₅H₅)(NMe₂)₂* + NMe₂*", "doubts": ["Some of these results are doubtful; see the notes after them."], "notes_on_the_results": {"doubts": ["Its saddle wasn't followed down to the reactants and the products.", "Its product is a neutral HfC₁₃H₂₁N₃ with no bond to the face or the layer, which could desorb. That wasn't calculated, so its rate isn't that of anything's staying, and leaves out any escape before that product falls back.", "The search moved inhibitors by up to 2.4 Å across the face, and the energies include that. No barrier to those moves was calculated, so the layer may block more than this shows."]}}]}, "SiO₂": "It wasn't calculated, since this layer isn't shown to stay at any of these temperatures, by any of the methods."}, "precursor_on_a_layer_with_one_molecule_missing": {"Cu(111)": {"cell": "1.48 nm², with 153 atoms in the slab and its layer, 2×2 k-points and a cutoff of 510 eV", "not_searched": ["The clean face's reaction HfCp(NMe₂)₃ → Hf(NMe₂)₃* + C₅H₅* wasn't searched here."], "whole_molecule": {"held_by": "no bond or hydrogen bond, going by distances", "shortest_distances_Å": {"its H to the face's Cu": 2.71}, "height_of_its_Hf_above_the_undisturbed_layer's_highest_heavy_atom_Å": 1.5, "bader_charge_of_the_bound_molecule_e": 0.04, "binding_energy_eV": {"r²SCAN+rVV10": -1.17, "rev-vdW-DF2": -0.95, "optB88-vdW": -1.3, "spread": "0.35 eV (30%)"}, "vibrations": "estimated", "desorption": {"log10_prefactor_per_second_at_250_C": 19.1, "log10_rate_constant_per_second": {"r²SCAN+rVV10": [6.5, 8.9, 10.5], "rev-vdW-DF2": [9.1, 11.0, 12.3], "optB88-vdW": [4.9, 7.6, 9.5], "spread": [4.2, 3.4, 2.8]}}}, "fastest_reaction_by_r²SCAN+rVV10_at_250_C": {"equation": "HfCp(NMe₂)₃ → C₁₁H₂₂HfN₃* + H*, by C–H scission", "doubts": ["Some of these results are doubtful; see the notes after them."], "sort": "scission of one of its C–H bonds", "lengths_at_its_top_Å": {"C–H, parting": 1.73}, "barrier_eV": {"r²SCAN+rVV10": 0.74, "rev-vdW-DF2": 0.7, "optB88-vdW": 0.7, "spread": "0.04 eV (5%)"}, "top_eV": {"r²SCAN+rVV10": -0.43, "rev-vdW-DF2": -0.26, "optB88-vdW": -0.6, "spread": "0.34 eV (79%)"}, "vibrations": "estimated", "log10_prefactor_per_second_at_250_C": 12.0, "notes_on_the_results": {"doubts": ["By r²SCAN+rVV10 at 250 °C its H could return within a second, so its rate holds only if that H is carried off.", "Its product has a HfC₁₁H₂₂N₃ with no bond to the face or the layer. Whether that would stay wasn't calculated."]}}, "log10_rate_of_the_fastest_reaction_per_site_per_second": {"r²SCAN+rVV10": [2.3, 1.2, 0.5], "rev-vdW-DF2": [0.2, -0.5, -0.9], "optB88-vdW": [3.9, 2.8, 1.9], "spread": [3.7, 3.3, 2.8]}}, "SiO₂": "It wasn't calculated, since this layer isn't shown to stay at any of these temperatures, by any of the methods."}, "comparison": {"about": "These are calculated steps on ideal slabs, and no forecast of whether or where a film grows, even where the methods agree. A rule that we built on such steps called 22 of 50 published cases of selective deposition rightly (44%), where always saying “no selectivity” gets 25. What follows comes from the same states as the rates above. The precursor's uptake is how often an empty site gains it for at least a second. Where the bound molecule stays that long, every collision is assumed to count, less any that a calculated saddle before that state turns back. Otherwise it's the collisions times the chance of its likeliest reaction that leaves its central atom there. It has a range where a product can fall back or carry that atom off, or where the whole molecule, if it ignored its neighbours, would fill most sites but leaves within a second, as the further step that uses that state up takes a second or no time. Where r²SCAN+rVV10 has a by-product leave within that second, its calculated exit is the further step, and gives no range. By our own criterion the inhibitor stays where a lone molecule takes the layer's form within 100 s at 100 Pa, and then can't return to the gas within a second. A form that loses an H to a metal, or an acidic one to a bare metallic nitride's N or a metal's adsorbed O (whose hop to the metal is assumed), stays instead unless it's over 0.2 eV uphill in free energy, with that H adsorbed or gone as H₂ at 0.1 Pa, and always where we lack the H's energy. The layer is then taken to be complete, unless heat removes one of its molecules, or takes one over the top of a scission on a metal (other than a β hydrogen's), within a second, which may only thin it, and the precursor then has no rate. Nor has it where a form that wouldn't last crosses such a top, or loses one of two fragments other than H, sooner than it returns to the gas. Otherwise, where no form stays the surface is taken to be clean, though a few molecules may still break there, and where only another form does, whose layer wasn't calculated, the precursor has no rate. A layer is full by our own cut-off on what a further molecule gains, and a missing molecule's site is as it was before the inhibitor came. Further bonds, cross-links and reactions of a molecule's leftover ligands are left out, and only a few sorts of loss were searched. A form that has given off a by-product is assumed not to return, though on a hydroxylated oxide it might, by taking a neighbouring OH's proton.", "the_inhibitor's_fate": {"Cu(111)": {"note": "These leave out its decomposition, which has no calculated rate.", "r²SCAN+rVV10": ["stays but may not fill its layer", "stays but may not fill its layer", "stays only if its by-product can't return"], "rev-vdW-DF2": ["doesn't stay", "doesn't stay", "doesn't stay"], "optB88-vdW": ["reacts too slowly to stay", "doesn't stay", "doesn't stay"]}, "SiO₂": {"r²SCAN+rVV10": ["reacts too slowly to stay", "reacts too slowly to stay", "reacts too slowly to stay"], "rev-vdW-DF2": ["reacts too slowly to stay", "reacts too slowly to stay", "reacts too slowly to stay"], "optB88-vdW": ["reacts too slowly to stay", "reacts too slowly to stay", "reacts too slowly to stay"], "HSE06-D3(BJ)": ["reacts too slowly to stay", "reacts too slowly to stay", "reacts too slowly to stay"], "ωB97M-V": ["reacts too slowly to stay", "reacts too slowly to stay", "reacts too slowly to stay"]}}, "log10_of_the_precursor's_uptake_on_Cu(111)_over_that_on_SiO₂": {"without the inhibitor": {"r²SCAN+rVV10": [0.0, -0.1, -0.8], "rev-vdW-DF2": [-1.6, -2.5, -3.1], "optB88-vdW": [-0.1, -0.8, -1.6], "spread": [1.6, 2.4, 2.3]}}, "at_250_C": {"without the inhibitor": "By r²SCAN+rVV10, on Cu(111) the precursor is taken up by reacting (HfCp(NMe₂)₃ → C₁₁H₂₂HfN₃* + H*, by C–H scission), at about 10^4 s⁻¹. On Cu(111) that holds only if the H that it loses doesn't return, which is unlikely unless it reacts further, as the step is uphill in free energy even with that H gone as H₂. On SiO₂ the precursor is taken up by reacting (O–H* + HfCp(NMe₂)₃ → O–Hf(C₅H₅)(NMe₂)₂* + HNMe₂), at about 10^4 s⁻¹. Its calculated uptake is within tenfold on the two by r²SCAN+rVV10 and optB88-vdW, but at least tenfold faster on SiO₂ by rev-vdW-DF2. It's over 1 s⁻¹ on both by all 3 methods."}}, "run_times": {"about": "Measured hours of all the calculations that this pair draws on, most of which other records share. A card is a GPU.", "programs": ["dft", "dft", "PET-MAD-S 1.6.0", "dft-python", "simple-dftd3 1.7"], "r²SCAN+rVV10": {"core_hours": 1954.48, "card_hours": 0.39}, "rev-vdW-DF2": {"core_hours": 201.92}, "optB88-vdW": {"core_hours": 201.01}, "HSE06-D3(BJ)": {"core_hours": 11.94, "card_hours": 0.14}, "ωB97M-V": {"core_hours": 30.05, "card_hours": 0.27}, "searches, and other runs": {"core_hours": 733.95, "card_hours": 0.34}}}